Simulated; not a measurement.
{"formula": "Mg3N2", "space_group": "P6_3/mmc", "property": "Bader charges", "method": {"name": "r²SCAN, with Bader's analysis of the density", "program": "our DFT code", "known_error": "In our tests on over 100 crystals, our DFT code's and VASP's mean charges of an element differed by 0.01 e in the median, and by about 0.3 e at most, in perchlorates, where our DFT code's match a calculation with all the electrons."}, "notes": ["A Bader charge is not an oxidation state: in a salt it's usually smaller, and in an alloy it also counts how the atoms share the space.", "Our own script averages the atoms' charges, and gives any maximum of the density on a bond between two like atoms of a non-metal or metalloid to those atoms.", "The remaining notes are on the crystal's structure and ground state.", "The gap in r²SCAN is typically 20 to 30% too narrow, by our tests."], "caution": "The crystal's structure or ground state is in some doubt; see the notes after the results.", "values": {"mean_charges_e": {"Mg": 1.66, "N": -2.49}, "mean_basin_volumes_Å3": {"Mg": 5.4, "N": 23.2}}, "structure": {"cell": {"a": 3.458, "c": 12.08}, "sites": [["Mg", "2b", 0, 0, 0.25], ["Mg", "4f", "1/3", "2/3", 0.0793], ["N", "2a", 0, 0, 0], ["N", "2c", "1/3", "2/3", 0.25]], "relaxed_in": "r²SCAN", "starting_structure": "a guess, made by putting other elements into another crystal's structure, and relaxing or resizing it with learned potentials"}, "ground_state": {"method": "r²SCAN", "program": "our DFT code", "energy_above_hull_meV_per_atom": 67, "magnetic_order": "none"}, "notes_on_the_results": {"notes": ["The remaining notes are on the crystal's structure and ground state.", "The crystal lies 67 meV per atom above another structure of this formula, one from the Materials Project in space group Ia-3."]}, "run_times": {"this_property": ["Our DFT code, r²SCAN single point with Bader charges (10 atoms, 363 k-points): 7 s on 4 vCPUs (AMD EPYC)."]}}